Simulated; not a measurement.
{"formula": "Fe2WO6", "space_group": "Pbcn", "property": "magnetic ordering temperature, exchange couplings and magnons", "method": {"name": "r²SCAN linear response, with a classical Monte Carlo", "program": "The DFT code and UppASD 6.0.2"}, "notes": ["These values belong to the calculated collinear order, which may well not be the real one, and another order would have others.", "The spins are turned slightly, with all the electrons free to relax, and the energy is mapped on E = −Σ J e·e over pairs of unit vectors, so a positive J favours parallel spins.", "The response leaves out the U with which the crystal was relaxed.", "The model leaves out anisotropy, which can hold a collinear order against a small gain.", "The Curie–Weiss temperature is much rougher than an ordering temperature, and can have the wrong sign where couplings compete.", "A coupling's neighbours are the number of such pairs that an atom of its first site has, on average.", "With the same couplings, quantum spins S would have mean-field and Curie–Weiss temperatures (S + 1)/S times as large as these classical ones.", "An element's sites are numbered as they come in the structure.", "The values leave out spin–orbit coupling.", "The remaining notes are on the crystal's structure and ground state.", "In our tests on oxides, the gap in r²SCAN with a U missed measured ones by 0.5 eV on average, and was about as often too wide as too narrow.", "r²SCAN+U can choose the wrong magnetic order, or give one to a crystal that really has none."], "caution": "Some of these results are doubtful; see the notes after them.", "values": {"neel_temperature_K": null, "mean_field_temperature_K": null, "curie_weiss_temperature_K": -605, "model_keeps_the_order": false, "magnon_bandwidth_meV": null, "mean_spins_with_what_they_induce_μB": {"Fe1": 4.94, "Fe2": 4.77}, "chief_couplings": [{"pair": "Fe1–Fe1", "distance_Å": 3.1, "neighbours": 2, "spins": "parallel", "J_meV": 2.7}, {"pair": "Fe1–Fe1", "distance_Å": 4.98, "neighbours": 2, "spins": "parallel", "J_meV": -3.1}, {"pair": "Fe1–Fe1", "distance_Å": 5.53, "neighbours": 2, "spins": "parallel", "J_meV": -2.7}, {"pair": "Fe1–Fe1", "distance_Å": 5.53, "neighbours": 2, "spins": "parallel", "J_meV": -2.0}, {"pair": "Fe2–Fe2", "distance_Å": 3.49, "neighbours": 4, "spins": "opposed", "J_meV": -38.2}, {"pair": "Fe1–Fe2", "distance_Å": 3.64, "neighbours": 2, "spins": "opposed", "J_meV": -23.0}, {"pair": "Fe1–Fe2", "distance_Å": 6.17, "neighbours": 2, "spins": "opposed", "J_meV": -2.0}, {"pair": "Fe1–Fe2", "distance_Å": 6.17, "neighbours": 2, "spins": "opposed", "J_meV": -0.6}, {"pair": "Fe1–Fe2", "distance_Å": 6.38, "neighbours": 2, "spins": "parallel", "J_meV": -6.7}, {"pair": "Fe1–Fe2", "distance_Å": 6.38, "neighbours": 2, "spins": "parallel", "J_meV": 0.1}]}, "structure": {"cell": {"a": 4.576, "b": 16.739, "c": 4.977}, "sites": [["Fe", "4c", 0, 0.0554, 0.25], ["Fe", "4c", 0, 0.7247, 0.25], ["W", "4c", 0, 0.3858, 0.25], ["O", "8d", 0.2237, 0.2975, 0.0829], ["O", "8d", 0.2269, 0.3739, 0.5689], ["O", "8d", 0.2379, 0.0412, 0.5952]], "relaxed_in": "r²SCAN+U (U = 2.5 eV on Fe and 3 eV on W)", "starting_structure": "a measured one from the Crystallography Open Database"}, "ground_state": {"method": "r²SCAN+U", "program": "dft", "energy_above_hull_meV_per_atom": 10, "magnetic_order": "antiferromagnetic"}, "notes_on_the_results": {"notes": ["In this calculation it is an insulator. The moments on W (0.11 μB) and O3 (0.19 μB) count as induced, and not as spins. Induced moments are by Hirshfeld's partitioning.", "All of one atom's couplings add up to: Fe1 +15.7, Fe2 +186 meV. In such a sum each counts as positive where it favours this order. The model fades them out between 7 and 14 Å, and each sum is of the faded ones, though the chief couplings are given whole. In the model, parallel spins lie 130 meV per spin above this order, with the structure held.", "Cooled in UppASD, the model ends in another collinear order, 3.8 meV per spin below this order. That gain is 7.1% of the cooled state's energy. In that state the Fe1–Fe1 pairs at 5.53 Å that are parallel in this order have a mean cosine of −1.00, and the Fe1–Fe2 pairs at 7.18 Å that are parallel in this order have a mean cosine of −1.00.", "In a classical Monte Carlo (UppASD) the cooled state orders at 286 K, against 619 K in mean field. Since that state isn't the collinear order that was calculated, neither of its temperatures is given as a value.", "The response is on a k-mesh of 50 points, with a smearing of 0.05 eV.", "For Cr, Mn, Fe and Ni, r²SCAN's couplings are usually too strong (judging by Alaei et al., arXiv:2504.15764). Classical spins order too low, which partly hides that in the temperature."]}, "run_times": {"this_property": ["r²SCAN single point (36 atoms, 40 k-points, spin-polarised, light settings): 15 s on 16 vCPUs (AMD EPYC).", "r²SCAN single point with exchange couplings (36 atoms, 50 k-points, spin-polarised): 3.2 min on 16 vCPUs (Intel Xeon).", "UppASD, classical Heisenberg Monte Carlo temperature scan with the model's ground state (8 spins and 916 couplings per cell, supercells of some thousands of spins): 5.0 min on 2 vCPUs (Intel Xeon).", "Together these used 66 vCPU-minutes."]}}